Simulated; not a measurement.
{"formula": "SrYIn", "space_group": "P4/nmm", "property": "relaxed structure and formation energy", "method": {"name": "r²SCAN", "program": "dft", "known_error": "On alloys and other crystals with few anions or none in our tests, it missed measured formation enthalpies by 0.05 eV per atom and volumes by 1.5% on average. Its competing phases and elements may have used any of our builds. Put on one zero, their energies agreed within 0.13 meV per atom in nine of ten, but about one magnetic run in fifty ended in another state."}, "notes": ["A learned potential took the relaxation's first steps, and DFT finished it. No distortion of lower symmetry was looked for, except any that an order of spins or orbitals brings, so the crystal may be unstable against one.", "The hull is built from a list of measured and predicted phases of these elements, in the same method. Most of those were relaxed by a learned potential and then loosely by DFT, which in a few left the potential's cell as it was.", "In our tests the cohesive energies of 22 transition metals missed by 0.4 eV per atom on average, and a compound carries its elements' errors in proportion.", "The states at the Fermi level are averaged over about 0.1 eV.", "The formation energy is relative to fcc Sr (ferromagnetic in r²SCAN, unlike the real metal; the moments lower that metal by about 8 meV per Sr atom), hcp Y (ferromagnetic in r²SCAN, unlike the real metal; the moments lower that metal by about 40 meV per Y atom) and tetragonal In.", "Our list of phases has no other structure of this formula, so none was compared."], "values": {"formation_energy_eV_per_atom": -0.434, "energy_above_hull_meV_per_atom": 47, "cohesive_energy_eV_per_atom": 3.21, "band_gap_eV": 0.0, "states_at_fermi_level_per_eV_per_atom": 0.46, "unenhanced_sommerfeld_coefficient_mJ_per_K2_per_mol_of_atoms": 1.08, "density_g_per_cm3": 4.47, "volume_Å3_per_atom": 36.11, "magnetic_order": "none", "dimensions_of_bonding": 3, "is_polar": false, "nearest_neighbours_Å": {"Y–In": 3.14, "Sr–In": 3.36}, "neighbours": {"Sr": "5 In (1 at 3.36 and 4 at 3.85 Å), 4 Y at 3.87 Å and 4 Sr at 4.32 Å", "Y": "4 In at 3.14 Å, 4 Y at 3.68 Å and 4 Sr at 3.87 Å [distorted cuboctahedron]", "In": "4 Y at 3.14 Å and 5 Sr (1 at 3.36 and 4 at 3.85 Å)"}, "lowest_mixture_of_other_formulas": [{"formula": "Y3In2", "space_group": "I4/mcm", "share_of_atoms": 0.556, "formation_energy_eV_per_atom": -0.592, "structure_is_by_analogy": true}, {"formula": "Sr28In11", "space_group": "Imm2", "share_of_atoms": 0.394, "formation_energy_eV_per_atom": -0.388, "structure_is_from": "the Materials Project"}, {"formula": "Sr", "share_of_atoms": 0.051}], "energy_above_that_mixture_meV_per_atom": 47}, "structure": {"origin_choice": 2, "cell": {"a": 5.206, "c": 7.993}, "sites": [["Sr", "2c", 0.25, 0.25, 0.3591], ["Y", "2a", 0.75, 0.25, 0], ["In", "2c", 0.25, 0.25, 0.78]], "relaxed_in": "r²SCAN", "before_relaxation": {"source": "a calculated one from the Alexandria database", "space_group": "P4/nmm", "origin_choice": 2, "cell": {"a": 5.111, "c": 8.225}, "sites": [["Sr", "2c", 0.25, 0.25, 0.3561], ["Y", "2a", 0.75, 0.25, 0], ["In", "2c", 0.25, 0.25, 0.7714]]}}, "notes_on_the_results": {"notes": ["Weak moments appear on a coarse mesh of k-points, but not on the finest."]}, "run_times": {"relaxation_and_ground_state": ["The learned potential PET-MAD, first guess at the structure, which DFT may not use (6 atoms): 11 s on 4 vCPUs (Intel Xeon).", "r²SCAN single point, 9 runs: from 8 s to 25 s (both of those: 6 atoms, 150 k-points, spin-polarised, light settings) on 4 vCPUs, summing to 2.3 min.", "r²SCAN single point (12 atoms, 96 k-points, spin-polarised, light settings): 7 s on 16 vCPUs (AMD EPYC).", "r²SCAN relaxation, 4 runs (6 atoms): from 8 s (392 k-points, 6 steps) to 29 s (392 k-points, spin-polarised, 6 steps) on 16 vCPUs (AMD EPYC), summing to 91 s.", "r²SCAN single point with band energies (6 atoms, 216 k-points, bands at 123 k-points): 28 s on 4 vCPUs (Intel Xeon).", "Together these used 38 vCPU-minutes."]}}